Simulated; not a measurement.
{"formula": "Sc2(CN2)3", "space_group": "R-3c", "property": "Raman spectrum", "method": {"name": "harmonic modes at Γ, from force constants, Born charges and Raman tensors by perturbation theory in r²SCAN, with Placzek's formula for a powder's areas at 532 nm and 300 K, off resonance", "program": "The DFT code, with our own scripts for the modes, their symmetries and their areas", "known_error": "In our tests on 40 insulators, half of 110 measured Raman lines were met within 1.4%, and nine in ten within 7%; the line of largest area was the one that is measured strongest in 8 of 10 crystals (whose spectra we took from memory), and no efficiency was set against a measured one."}, "notes": ["Strongest means of largest area. Widths aren't calculated, and a narrow line may stand taller.", "Only a few kinds of bond are examined in naming a mode's motion, so it may also stretch others.", "The remaining notes are on the crystal's structure and ground state.", "The gap in r²SCAN is typically 20 to 30% too narrow, by our tests."], "caution": "Some of these results are doubtful; see the notes after them.", "values": {"lines_allowed_by_symmetry": 16, "strongest_line_cm-1": 309, "strongest_line_percent_of_area": 28, "strongest_line_efficiency_1e-9_per_cm_per_sr": 540, "total_efficiency_1e-9_per_cm_per_sr": 1900, "lines": [{"frequency_cm-1": 140, "symmetry": "Eg", "area_percent_of_strongest": 1, "kinetic_energy_and_motion": "N 71%, C 29%; shifts CN₂ groups"}, {"frequency_cm-1": 173, "symmetry": "A1g", "area_percent_of_strongest": 6, "kinetic_energy_and_motion": "N 47%, Sc 40%"}, {"frequency_cm-1": 193, "symmetry": "Eg", "area_percent_of_strongest": 65, "kinetic_energy_and_motion": "N 91%; turns CN₂ groups"}, {"frequency_cm-1": 206, "symmetry": "A1g", "area_percent_of_strongest": "<1", "kinetic_energy_and_motion": "N 59%, Sc 41%; turns CN₂ groups"}, {"frequency_cm-1": 245, "symmetry": "Eg", "area_percent_of_strongest": 7, "kinetic_energy_and_motion": "Sc 83%"}, {"frequency_cm-1": 309, "symmetry": "Eg", "area_percent_of_strongest": 100, "kinetic_energy_and_motion": "N 66%, C 29%; shifts CN₂ groups"}, {"frequency_cm-1": 328, "symmetry": "Eg", "area_percent_of_strongest": 17, "kinetic_energy_and_motion": "Sc 73%, N 25%"}, {"frequency_cm-1": 353, "symmetry": "Eg", "area_percent_of_strongest": 61, "kinetic_energy_and_motion": "N 75%, Sc 20%; turns CN₂ groups"}, {"frequency_cm-1": 361, "symmetry": "A1g", "area_percent_of_strongest": 7, "kinetic_energy_and_motion": "N 56%, C 26%, Sc 19%; stretches Sc–N"}, {"frequency_cm-1": 371, "symmetry": "Eg", "area_percent_of_strongest": 46, "kinetic_energy_and_motion": "N 59%, C 24%, Sc 17%; shifts CN₂ groups"}, {"frequency_cm-1": 634, "symmetry": "Eg", "area_percent_of_strongest": 3, "kinetic_energy_and_motion": "C 65%, N 35%; bends CN₂ groups"}, {"frequency_cm-1": 680, "symmetry": "Eg", "area_percent_of_strongest": 4, "kinetic_energy_and_motion": "C 61%, N 39%; bends CN₂ groups"}, {"frequency_cm-1": 698, "symmetry": "A1g", "area_percent_of_strongest": 1, "kinetic_energy_and_motion": "C 61%, N 39%; bends CN₂ groups"}, {"frequency_cm-1": 1375, "symmetry": "Eg", "area_percent_of_strongest": 4, "kinetic_energy_and_motion": "N 100%; stretches C–N symmetrically"}, {"frequency_cm-1": 1384, "symmetry": "A1g", "area_percent_of_strongest": 13, "kinetic_energy_and_motion": "N 100%; stretches C–N symmetrically"}, {"frequency_cm-1": 2056, "symmetry": "Eg", "area_percent_of_strongest": 16, "kinetic_energy_and_motion": "C 72%, N 28%; stretches C–N antisymmetrically"}], "optical_modes_by_where_symmetry_allows_them": {"Raman": "5A1g + 11Eg", "infrared": "5A2u + 10Eu", "neither Raman nor infrared": "5A1u + 6A2g"}, "mean_electronic_permittivity": 4.32}, "structure": {"cell": {"a": 5.958, "c": 28.96}, "sites": [["Sc", "12c", 0, 0, 0.1649], ["C", "18e", 0.3026, 0, 0.25], ["N", "36f", 0.0011, 0.4021, 0.957]], "relaxed_in": "r²SCAN", "starting_structure": "a calculated one from the Materials Project"}, "ground_state": {"method": "r²SCAN", "program": "dft", "energy_above_hull_meV_per_atom": 0, "magnetic_order": "none"}, "notes_on_the_results": {"notes": ["The line at 193 cm⁻¹ is 65% as strong as the strongest, so the calculation's error could make them change places.", "A separate calculation of its harmonic spectrum, by frozen waves, found no imaginary mode at its own wavevectors."]}, "run_times": {"this_property": ["r²SCAN DFPT Γ-point phonons, permittivity and Born charges with their ground state (22 atoms, 32 k-points, further k-points of its own for the field's response): 82 s on 4 vCPUs (Intel Xeon 6975P-C).", "r²SCAN DFPT Raman tensors and χ⁽²⁾ with their ground state (22 atoms, 3×3×3 k-mesh, 5×5×5 k-mesh for the density and further k-points of its own for the field's response): 88 s on 16 vCPUs (AMD EPYC).", "Together these used 29 vCPU-minutes."]}}